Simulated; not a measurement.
{"formula": "CaIr2GaSi", "space_group": "P4/nmm", "property": "optical response and colour of a metal", "method": {"name": "r²SCAN", "program": "dft", "known_error": "In our tests on 21 metals, its reflectance near 633 nm missed the measured one by 4 percentage points in the median, but by 19 to 28 in copper, TiN and AuAl₂, and in an earlier test by 38 in VN."}, "notes": ["The spectrum is that of independent particles, without local fields or spin–orbit coupling. The free electrons' damping isn't calculated, but taken as 0.1 eV. The transitions between bands are smeared by 0.1 eV, and their lifetimes, which would smooth peaks and dips, are left out.", "A reflectance is a flat surface's at normal incidence, and the colour is that of its mirror reflection in daylight. They and ε are means over polarisations. The film is free-standing and has that mean ε, and the sunlight is AM1.5G. The sphere is far smaller than the wavelength, and a value for a range is a mean over photon energy.", "The lowest plasmon is taken as the first energy at which ε₁ rises through zero with an ε₂ under 2, or under 5 if that zero is sharp. The strongest peak of energy loss can lie far higher. Over 8 eV ε₁ often grazes zero, so the plasmon can be many eV wide, and another zero could have counted. Its energy hasn't been tested against measurement."], "values": {"unscreened_plasma_energy_of_free_electrons_eV": 4.2, "least_unscreened_plasma_energy_over_polarisations_eV": 3.87, "polarisation_of_plasmon_and_onset": "across c", "lowest_plasmon_eV": 18.87, "interband_onset_eV": null, "reflectance_percent": {"450 nm": 51, "550 nm": 56, "633 nm": 56, "650 nm": 56}, "permittivity_at_633_nm": {"ε1": 0.17, "ε2": 21}, "interband_ε2": {"0.5 eV": 34, "0.75 eV": 49, "1 eV": 37, "1.25 eV": 27, "1.5 eV": 22, "2 eV": 21, "3 eV": 12, "5 eV": 5.7}, "colour_CIELAB": {"L*": 79, "a*": 1, "b*": 4, "C*": 4}, "sunlight_absorbed_by_an_opaque_piece_percent": 42, "daylight_through_a_10_nm_film_percent": 25, "width_of_hyperbolic_range_eV": 0.0, "absorption_of_a_small_sphere_in_water_um2_per_um3": {"400 to 700 nm": 17, "700 to 1350 nm": 5.0}, "mean_interband_ε2_from_800_to_2500_nm": 35}, "structure": {"origin_choice": 2, "cell": {"a": 4.126, "c": 10.124}, "sites": [["Ca", "2c", 0.25, 0.25, 0.2475], ["Ir", "2a", 0.75, 0.25, 0], ["Ir", "2c", 0.25, 0.25, 0.6447], ["Ga", "2b", 0.75, 0.25, 0.5], ["Si", "2c", 0.25, 0.25, 0.8782]], "relaxed_in": "r²SCAN", "starting_structure": "a calculated one from the Open Quantum Materials Database"}, "ground_state": {"method": "r²SCAN", "program": "dft", "energy_above_hull_meV_per_atom": 0, "magnetic_order": "none"}, "notes_on_the_results": {"notes": ["The free electrons' plasma energy is 4.20 eV (4.4 across c and 3.9 along c). The plasmon is given for light polarised across c, where the crystal conducts best. That polarisation's ε₁ first rises through zero at 1.01 eV, but with an ε₂ of 19 that is too damped to count as a plasmon. The lowest zero that is sharp, or has little loss, is the plasmon at 18.87 eV.", "Up to 8 eV, the mean ε₂ of the transitions between bands has local peaks of 49 at 0.8 eV and 6.5 at 7.6 eV. For light polarised across c, the ε₂ of the transitions between bands is already over 1 at 0.3 eV, the lowest energy that is looked at, so no onset is given. A clear window, in which it stays under 1 just above the plasmon, is looked for only where the plasmon lies under 5 eV.", "At 633 nm, by axis, ε is 4.3 + 23i across c and −8.0 + 16i along c. Depending on the polarisation, it reflects 53% across c and 62% along c, a contrast of 9 points.", "The absorption of a small sphere of it in water has no strong, clear peak between 0.5 and 5 eV, but rises to 66 μm² per μm³ by 5 eV. The sphere's plasmon needs ε₁ near −3.5 and a small ε₂.", "From 1.01 eV to 2.17 eV, ε₁ is negative for one polarisation and positive for another, and that is the widest of several such stretches. But to count as hyperbolic it has to be larger in size than ε₂ in both, and no such range is 0.05 eV wide. Within that stretch it comes nearest at 1.16 eV, where ε is 7.2 + 21i across c and −32 + 51i along c."]}, "run_times": {"this_property": ["r²SCAN single point with independent-particle optics (10 atoms, 384 k-points, 192-point k-mesh for the optics, 146 bands, k·p interpolation between the k-points): 98 s on 4 vCPUs (AMD EPYC)."]}}